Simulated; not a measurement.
{"material": "amorphous SiO₂/largely crystalline HfO₂ with an oxide layer of 50% Sn and 50% W, at 10.9×10¹⁴ cations/cm²", "family": "thinner and thicker dipole layers between amorphous silica and largely crystalline hafnia", "design": {"dopant": "W", "codopant": "Sn", "share": 50, "cations": 12}, "added_cations_1e14_per_cm2": {"Sn": 5.44, "W": 5.44}, "method": "Learned potentials made this structure. NEP89 quenched the two films, and PET-MAD relaxed them, and then, with every mass set to 25 u, melted the middle of the stack at 5000 K, held it at 3200 K for 4.5 ps, cooled it to 1400 K in 9 ps and then to 100 K, and relaxed it. r²SCAN at 500 eV (PAW, Γ point, dipole correction) then relaxed it for up to 12 steps, towards 0.12 eV/Å. Atoms tagged 0 stayed where the potentials put them, and those tagged 2 moved as one body. The undoped stacks' and crystalline oxides' values were calculated beforehand in the DFT code, with the same PAW files. A threshold shift is the vacuum step of a blank, which is the same stack with a layer of HfO₂, less this stack's. The blank's layer has as many cations as this one. What HSE06 adds to the blank is taken from a blank with eight. No cell was tested for whether bonds still join the silica to the hafnia.", "check_against_measurements": "At this dose the method failed its check. With La, Al and Y, mean shifts from the blank were 0.37 V off, where predicting no shift gives 0.29, though the three came out in the measured order. From the stack with no layer, which wasn't the check's zero, they were 0.20 V off. The measured values were interpolated or scaled from other doses, and the other elements and quantities are unchecked at this one. No measured shift was compared for Sn. No measured shift was compared for W.", "limits": "There is no silicon channel, gate metal or fixed charge, and the layer was put at the interface by hand. The potentials have no explicit long-range electrostatics. PET-MAD's energies favour large dipoles more than r²SCAN's do, so it probably exaggerates differences between layers. The slab's free faces can set its gap. The melt's height is fixed by an assumed volume for each oxide, which the added thickness mostly repeats.", "note": "This is one small glass. Its step scatters from glass to glass by 0.6 to 1.2 V, depending on the layer, so only the mean of many is a prediction. A state's shares are as the DFT code divides it among the atoms, and another division would give other shares.", "zero_of_the_shifts": "The blank only adds HfO₂ to HfO₂, which should shift nothing, yet its vacuum step lies 0.41 ± 0.05 V from that of the stack with no layer, for an unknown cause. So the zero of these shifts is unsure by about that much, and those from the blank were mostly more negative than the measured ones.", "threshold_shift_of_all_cells_V": {"mean": -0.424, "standard_error": 0.084, "cells": 115, "mean_from_the_stack_with_no_layer": -0.031}, "r2SCAN": {"vacuum_step_hafnia_less_silica_eV": -1.431, "slab_gap_eV": 2.69, "highest_filled_state_shares": {"Si": 0.0, "O": 0.95, "Hf": 0.05, "W": 0.0, "Sn": 0.0}, "lowest_empty_state_shares": {"Si": 0.02, "O": 0.51, "Hf": 0.01, "W": 0.23, "Sn": 0.23}, "threshold_shift_V": 0.726, "largest_force_left_eV_per_angstrom": 0.053, "dopants": {"Sn": {"effective_coordination_number": 5.03, "oxygen_bond_angstrom": 2.034, "share_of_its_oxygens_on_Si": 0.32, "share_of_its_oxygens_on_Hf": 0.24}, "W": {"effective_coordination_number": 4.38, "oxygen_bond_angstrom": 1.822, "share_of_its_oxygens_on_Si": 0.16, "share_of_its_oxygens_on_Hf": 0.32}}, "Si_O_Si_bridges": 42, "oxygens_on_one_Si": 12, "O_O_bonds": 0}, "structure_from_the_learned_potentials": {"cell_angstrom": [10.5, 10.5, 32.0], "elements": "Si Si O O Si O Si O O O O O Si O O O Si O O O O Si O O Si O O O O O Si O O O O O O Si O O Si O O O Si O O O O O O Si O Si O O O Si O Si Si O Si Si Si Si Si O Si O Si O O O O Hf O Hf O O Hf O O Hf Hf Hf O Hf Hf O Hf O O O O O O O O Hf Hf O O O Hf Hf O Hf O O O O O Hf O O Hf Hf O O O Hf O O O O O Hf O O O Hf Hf O O O O Hf Hf Hf O O O O O O O O O O O O O W Sn O W Sn O O O O W O O O O O Sn O O O O O W O O O W Sn O Sn O O Sn W", "tags": "111011001010100101001111001110011000111011100111001000000111101000000110222122221111121121111222212122212212221121122211112111211122212211212121111111111111111111111111111111111111111111", "positions_angstrom": [[10.416, 8.015, 11.394], [0.692, 4.913, 11.533], [9.502, 7.792, 10.082], [8.092, 8.083, 7.905], [0.244, 2.928, 9.214], [10.034, 4.285, 12.522], [3.524, 4.917, 7.93], [3.116, 3.634, 6.986], [2.754, 0.704, 10.649], [4.098, 6.416, 5.439], [3.783, 2.587, 13.371], [0.769, 2.7, 6.01], [1.731, 0.142, 11.787], [2.774, 8.664, 6.409], [2.64, 6.227, 7.572], [7.606, 1.285, 9.84], [5.498, 5.743, 6.071], [0.512, 4.345, 10.004], [1.29, 6.825, 5.483], [4.812, 10.078, 6.003], [4.874, 9.676, 10.761], [4.649, 5.394, 10.632], [0.662, 6.551, 11.615], [9.411, 8.423, 12.602], [6.309, 0.128, 6.197], [5.06, 5.32, 7.577], [1.982, 2.344, 15.269], [4.801, 7.028, 10.735], [3.513, 4.864, 9.572], [6.863, 2.955, 7.64], [2.055, 2.389, 6.966], [5.079, 1.602, 9.44], [6.198, 3.94, 18.124], [10.346, 6.828, 7.824], [1.585, 2.335, 8.524], [8.13, 5.674, 8.918], [8.562, 1.785, 12.372], [8.634, 2.062, 10.795], [5.769, 6.124, 16.712], [6.619, 6.899, 6.015], [3.496, 1.914, 14.832], [10.153, 1.827, 10.241], [7.827, 5.731, 11.73], [3.594, 10.123, 8.438], [2.75, 7.057, 6.178], [2.009, 4.23, 12.149], [6.013, 4.744, 10.093], [4.526, 8.247, 13.095], [6.418, 1.572, 5.438], [9.166, 7.465, 5.583], [6.469, 4.396, 14.406], [3.431, 10.082, 6.832], [10.021, 4.987, 6.072], [7.791, 7.989, 6.298], [2.642, 0.963, 6.468], [6.151, 4.342, 5.464], [6.517, 0.387, 7.782], [5.253, 8.334, 11.59], [0.922, 9.299, 11.266], [4.114, 0.31, 9.821], [3.337, 4.159, 13.081], [9.66, 3.036, 7.993], [7.58, 4.989, 10.309], [9.029, 7.041, 8.744], [10.364, 6.546, 6.213], [6.956, 3.012, 6.007], [6.589, 1.735, 8.667], [8.534, 3.008, 5.611], [9.867, 3.431, 6.418], [4.439, 4.871, 12.143], [7.926, 8.228, 13.208], [7.341, 9.453, 5.744], [5.947, 7.396, 26.556], [8.339, 9.144, 24.549], [3.139, 0.395, 26.504], [5.525, 3.897, 21.23], [5.618, 2.145, 24.745], [9.756, 0.391, 25.034], [5.946, 0.396, 26.556], [3.09, 9.146, 24.547], [0.397, 7.382, 21.144], [1.481, 2.357, 20.787], [1.691, 3.923, 22.716], [2.797, 2.202, 22.469], [0.206, 4.023, 21.184], [7.091, 9.144, 26.134], [1.521, 5.623, 20.854], [7.982, 2.013, 22.373], [4.505, 7.395, 25.03], [8.048, 9.94, 16.926], [2.993, 9.168, 22.411], [2.585, 3.464, 18.114], [3.341, 8.151, 18.537], [5.618, 5.644, 24.744], [3.089, 2.146, 24.547], [0.697, 0.392, 26.56], [3.089, 5.648, 24.547], [4.208, 0.529, 22.732], [8.387, 3.896, 26.508], [8.186, 5.646, 22.41], [1.843, 5.642, 26.134], [5.946, 3.896, 26.558], [0.368, 9.144, 24.746], [4.232, 7.37, 22.879], [7.092, 5.644, 26.135], [1.842, 2.143, 26.134], [9.507, 4.001, 22.869], [7.092, 2.144, 26.135], [0.697, 3.893, 26.562], [3.138, 3.895, 26.503], [4.612, 9.085, 21.094], [6.19, 10.319, 18.991], [8.339, 2.146, 24.55], [5.51, 7.292, 21.164], [4.352, 2.855, 15.96], [3.139, 7.395, 26.506], [9.755, 7.393, 25.035], [4.506, 3.896, 25.03], [6.917, 0.172, 22.164], [8.966, 10.368, 19.392], [7.574, 9.565, 14.204], [2.837, 5.657, 22.433], [0.367, 5.643, 24.748], [9.476, 2.159, 21.061], [6.968, 3.922, 22.621], [9.499, 7.307, 22.911], [0.366, 2.143, 24.749], [5.257, 0.538, 20.776], [4.27, 3.819, 22.881], [0.566, 7.996, 18.978], [0.699, 7.393, 26.559], [1.844, 9.142, 26.133], [9.755, 3.892, 25.035], [9.358, 0.412, 22.925], [8.388, 7.395, 26.509], [8.388, 0.394, 26.507], [9.801, 9.122, 21.263], [8.18, 9.064, 22.449], [4.506, 0.396, 25.031], [0.164, 0.47, 21.131], [5.617, 9.146, 24.744], [5.434, 7.081, 18.948], [8.339, 5.647, 24.549], [9.516, 5.76, 20.898], [8.364, 5.022, 17.143], [7.995, 7.616, 18.212], [4.054, 2.359, 20.728], [3.883, 0.358, 15.056], [2.072, 8.182, 14.642], [4.392, 8.374, 15.959], [3.087, 4.918, 14.483], [9.098, 3.626, 14.75], [2.732, 10.072, 12.946], [1.823, 9.246, 18.678], [8.178, 5.035, 13.589], [3.556, 0.207, 19.32], [7.686, 9.325, 18.897], [2.568, 1.878, 19.154], [8.308, 3.585, 10.421], [6.926, 7.294, 22.626], [6.88, 1.682, 15.582], [1.808, 9.07, 20.797], [9.744, 3.854, 17.348], [1.718, 9.643, 17.009], [7.28, 8.522, 20.539], [3.082, 5.938, 17.043], [10.252, 3.92, 19.036], [6.855, 5.496, 20.531], [10.114, 2.394, 13.515], [6.563, 2.189, 20.814], [7.95, 6.93, 14.163], [9.658, 0.829, 14.835], [1.744, 7.423, 22.669], [4.318, 5.603, 21.013], [8.056, 0.351, 15.424], [0.616, 4.528, 16.385], [1.657, 0.455, 22.534], [0.997, 0.467, 19.166], [3.45, 9.112, 14.332], [6.221, 3.641, 16.167], [6.815, 8.346, 12.024], [7.005, 5.834, 18.456], [0.924, 1.3, 12.554], [9.205, 2.218, 17.104], [2.552, 4.099, 16.231], [4.347, 7.139, 17.304]]}, "structure_after_r2SCAN": {"cell_angstrom": [10.5, 10.5, 32.0], "elements": "Si Si O O Si O Si O O O O O Si O O O Si O O O O Si O O Si O O O O O Si O O O O O O Si O O Si O O O Si O O O O O O Si O Si O O O Si O Si Si O Si Si Si Si Si O Si O Si O O O O Hf O Hf O O Hf O O Hf Hf Hf O Hf Hf O Hf O O O O O O O O Hf Hf O O O Hf Hf O Hf O O O O O Hf O O Hf Hf O O O Hf O O O O O Hf O O O Hf Hf O O O O Hf Hf Hf O O O O O O O O O O O O O W Sn O W Sn O O O O W O O O O O Sn O O O O O W O O O W Sn O Sn O O Sn W", "tags": "111011001010100101001111001110011000111011100111001000000111101000000110222122221111121121111222212122212212221121122211112111211122212211212121111111111111111111111111111111111111111111", "positions_angstrom": [[10.442, 8.006, 11.322], [0.718, 4.93, 11.465], [9.432, 7.761, 10.101], [8.092, 8.083, 7.905], [0.24, 2.919, 9.2], [10.134, 4.313, 12.552], [3.524, 4.917, 7.93], [3.116, 3.634, 6.986], [2.824, 0.692, 10.592], [4.098, 6.416, 5.439], [3.772, 2.54, 13.123], [0.769, 2.7, 6.01], [1.729, 0.071, 11.601], [2.774, 8.664, 6.409], [2.64, 6.227, 7.572], [7.594, 1.299, 9.86], [5.498, 5.743, 6.071], [0.476, 4.354, 9.955], [1.29, 6.825, 5.483], [4.812, 10.078, 6.003], [4.978, 9.667, 10.693], [4.735, 5.394, 10.551], [0.723, 6.563, 11.519], [9.53, 8.396, 12.599], [6.309, 0.128, 6.197], [5.06, 5.32, 7.577], [1.767, 2.363, 14.823], [4.976, 7.018, 10.61], [3.54, 4.873, 9.562], [6.863, 2.955, 7.64], [2.055, 2.389, 6.966], [5.087, 1.62, 9.42], [5.947, 3.798, 17.854], [10.346, 6.828, 7.824], [1.585, 2.335, 8.524], [8.13, 5.674, 8.918], [8.674, 1.806, 12.374], [8.67, 2.041, 10.791], [5.658, 5.981, 16.391], [6.619, 6.899, 6.015], [3.323, 1.828, 14.516], [10.171, 1.788, 10.201], [7.839, 5.681, 11.697], [3.594, 10.123, 8.438], [2.75, 7.057, 6.178], [2.057, 4.211, 11.971], [6.055, 4.632, 10.047], [4.628, 8.21, 12.975], [6.418, 1.572, 5.438], [9.166, 7.465, 5.583], [6.484, 4.234, 14.186], [3.431, 10.082, 6.832], [10.021, 4.987, 6.072], [7.791, 7.989, 6.298], [2.642, 0.963, 6.468], [6.151, 4.342, 5.464], [6.517, 0.387, 7.782], [5.392, 8.319, 11.496], [0.868, 9.308, 11.002], [4.178, 0.297, 9.788], [3.375, 4.132, 12.894], [9.66, 3.036, 7.993], [7.61, 4.94, 10.278], [9.029, 7.041, 8.744], [10.364, 6.546, 6.213], [6.956, 3.012, 6.007], [6.589, 1.735, 8.667], [8.534, 3.008, 5.611], [9.867, 3.431, 6.418], [4.494, 4.927, 12.071], [8.027, 8.206, 13.175], [7.341, 9.453, 5.744], [5.742, 7.165, 26.128], [8.135, 8.914, 24.121], [2.935, 0.164, 26.075], [5.353, 3.673, 20.786], [5.414, 1.915, 24.317], [9.552, 0.161, 24.606], [5.742, 0.165, 26.128], [2.885, 8.915, 24.118], [0.24, 7.143, 20.711], [1.289, 2.117, 20.355], [1.498, 3.69, 22.285], [2.61, 1.975, 22.05], [0.024, 3.797, 20.768], [6.886, 8.914, 25.705], [1.363, 5.386, 20.416], [7.787, 1.79, 21.953], [4.3, 7.164, 24.601], [8.193, 9.779, 16.712], [2.816, 8.939, 21.981], [2.321, 3.24, 17.767], [3.24, 7.963, 18.266], [5.414, 5.414, 24.316], [2.884, 1.916, 24.119], [0.493, 0.161, 26.131], [2.884, 5.418, 24.119], [4.026, 0.32, 22.292], [8.183, 3.665, 26.08], [8.01, 5.419, 21.992], [1.638, 5.412, 25.706], [5.742, 3.666, 26.13], [0.163, 8.913, 24.318], [4.038, 7.139, 22.458], [6.887, 5.414, 25.706], [1.638, 1.912, 25.706], [9.319, 3.785, 22.444], [6.887, 1.913, 25.706], [0.492, 3.662, 26.134], [2.933, 3.664, 26.074], [4.474, 8.869, 20.709], [6.066, 10.031, 18.579], [8.134, 1.915, 24.122], [5.351, 7.077, 20.799], [4.152, 2.711, 15.704], [2.934, 7.165, 26.077], [9.55, 7.162, 24.606], [4.301, 3.665, 24.602], [6.745, -0.06, 21.746], [8.772, 10.224, 19.17], [7.691, 9.56, 14.121], [2.662, 5.424, 22.0], [0.162, 5.412, 24.319], [9.294, 1.964, 20.658], [6.776, 3.688, 22.191], [9.32, 7.06, 22.477], [0.162, 1.913, 24.321], [5.092, 0.309, 20.36], [4.079, 3.586, 22.439], [0.406, 7.786, 18.511], [0.494, 7.162, 26.131], [1.639, 8.911, 25.705], [9.55, 3.662, 24.607], [9.174, 0.194, 22.487], [8.184, 7.165, 26.081], [8.184, 0.163, 26.079], [9.688, 8.88, 20.892], [8.027, 8.837, 22.037], [4.302, 0.166, 24.603], [-0.045, 0.264, 20.699], [5.413, 8.915, 24.315], [5.341, 6.926, 18.617], [8.134, 5.416, 24.121], [9.347, 5.524, 20.459], [8.145, 4.703, 16.795], [7.909, 7.383, 17.855], [3.868, 2.144, 20.29], [3.628, 0.281, 14.796], [2.141, 7.818, 14.345], [4.366, 8.332, 15.763], [3.102, 4.856, 14.306], [9.123, 3.496, 14.682], [2.624, 9.801, 12.722], [1.684, 9.019, 18.265], [8.222, 4.965, 13.524], [3.431, -0.004, 18.892], [7.593, 9.106, 18.549], [2.416, 1.641, 18.768], [8.394, 3.572, 10.413], [6.747, 7.066, 22.256], [6.838, 1.552, 15.416], [1.683, 8.813, 20.352], [9.586, 3.597, 16.896], [1.701, 9.384, 16.577], [7.165, 8.269, 20.165], [2.976, 5.811, 16.798], [10.027, 3.659, 18.6], [6.708, 5.289, 20.154], [10.316, 2.345, 13.473], [6.383, 1.952, 20.388], [8.028, 6.873, 14.097], [9.805, 0.685, 14.612], [1.561, 7.188, 22.24], [4.161, 5.388, 20.596], [8.205, 0.372, 15.329], [0.488, 4.469, 16.145], [1.476, 0.217, 22.083], [0.848, 0.223, 18.725], [3.387, 8.943, 14.127], [6.062, 3.445, 15.902], [6.942, 8.338, 11.96], [6.879, 5.65, 18.114], [1.028, 1.249, 12.406], [9.112, 1.885, 16.718], [2.419, 4.043, 15.974], [4.256, 7.01, 17.015]]}, "run_times": ["melt and quench of 2 cells with the learned potential PET-MAD, 64 runs (186 atoms): 2,515 to 9,291 s each on 4 vCPUs (AMD EPYC, Intel Xeon).", "r²SCAN relaxation, 127 runs (186 atoms): 167 to 864 s each on 16 vCPUs (AMD EPYC, Intel Xeon).", "HSE06 single point, 4 runs (186 atoms): 613 to 890 s each on 16 vCPUs (AMD EPYC)."]}